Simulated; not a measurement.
{"formula": "C12H14N4O2", "space_group": "P2_1/c", "property": "relaxed structure and formation energy", "method": {"name": "r²SCAN+rVV10", "program": "dft", "known_error": "On molecular and organic crystals with hydrogen in our tests, none with a Hubbard U, it put 14 formation energies 0.1 eV per atom below their measured enthalpies, and made volumes 5% too small, on average. Its competing phases and elements may have used any of our builds. Put on one zero, their energies agreed within 0.13 meV per atom in nine of ten, but about one magnetic run in fifty ended in another state."}, "notes": ["The hull is built from a list of measured and predicted phases of these elements, in the same method. Most of those were relaxed by a learned potential and then loosely by DFT, which in a few left the potential's cell as it was.", "The formation energy leaves out zero-point energy, which matters with so much hydrogen.", "The cohesive energy is relative to free atoms, and not to free molecules.", "An organic compound can lie far above the hull and still keep, since its bonds change only over high barriers.", "The groups are judged by their atoms' distances, and leave out bonds to metals.", "A label such as C1 counts that element's sites, in the structure's order.", "The formation energy is relative to graphite, H₂ molecules, O₂ molecules and N₂ molecules.", "Our list of phases has no other structure of this formula, so none was compared.", "In a crystal of molecules, the gap in r²SCAN+rVV10 was typically 35 to 45% narrower than by G₀W₀ in our tests."], "structure": {"cell": {"a": 8.253, "b": 8.163, "c": 9.316, "beta": 119.95}, "sites": [["C", "4e", 0.0234, 0.2208, 0.1645], ["C", "4e", 0.0894, 0.0398, 0.5303], ["C", "4e", 0.1491, 0.6478, 0.4806], ["C", "4e", 0.2945, 0.5885, 0.4422], ["C", "4e", 0.3133, 0.2234, 0.6514], ["C", "4e", 0.37, 0.0983, 0.5883], ["H", "4e", 0.018, 0.705, 0.7616], ["H", "4e", 0.1082, 0.1185, 0.2414], ["H", "4e", 0.2694, 0.458, 0.4118], ["H", "4e", 0.2897, 0.6531, 0.3377], ["H", "4e", 0.4314, 0.5996, 0.5528], ["H", "4e", 0.3813, 0.1665, 0.2186], ["H", "4e", 0.5042, 0.0852, 0.5957], ["O", "4e", 0.1628, 0.6301, 0.6158], ["N", "4e", 0.1352, 0.1852, 0.6149], ["N", "4e", 0.2308, 0.5155, 0.0134]], "relaxed_in": "r²SCAN+rVV10", "before_relaxation": {"source": "a measured one from the Crystallography Open Database", "space_group": "P2_1/c", "cell": {"a": 8.165, "b": 8.7, "c": 9.769, "beta": 120.67}, "sites": [["C", "4e", 0.0231, 0.2357, 0.1582], ["C", "4e", 0.0918, 0.0381, 0.5312], ["C", "4e", 0.1375, 0.6534, 0.4804], ["C", "4e", 0.281, 0.5849, 0.4484], ["C", "4e", 0.3208, 0.2062, 0.6549], ["C", "4e", 0.3772, 0.093, 0.5934], ["H", "4e", 0.0279, 0.697, 0.7949], ["H", "4e", 0.1029, 0.162, 0.2375], ["H", "4e", 0.22, 0.5114, 0.3636], ["H", "4e", 0.3376, 0.6645, 0.4179], ["H", "4e", 0.3781, 0.5345, 0.5425], ["H", "4e", 0.3944, 0.2064, 0.2145], ["H", "4e", 0.4972, 0.0898, 0.5977], ["O", "4e", 0.1459, 0.6411, 0.6075], ["N", "4e", 0.1387, 0.1719, 0.6163], ["N", "4e", 0.2346, 0.5125, 0.0155]]}}, "values": {"formation_energy_eV_per_atom": -0.155, "energy_above_hull_meV_per_atom": 209, "cohesive_energy_eV_per_atom": 4.85, "band_gap_eV": 3.32, "gap_is_direct": false, "least_direct_gap_eV": 3.39, "density_g_per_cm3": 1.5, "volume_Å3_per_atom": 8.5, "magnetic_order": "none", "covalent_groups_of_non_metals_per_formula_unit": {"C12H14N4O2": 1}, "dimensions_of_bonding": 0, "is_polar": false, "nearest_neighbours_Å": {"C–H": 1.08, "C–O": 1.22, "C–N": 1.33}, "neighbours": {"C1": "2 H at 1.09 and 1.10 Å (108° apart), 1 N at 1.44 Å and 1 C at 1.51 Å (N–C–C 113°)", "C2": "2 N at 1.33 and 1.37 Å and 1 C at 1.44 Å", "C3": "1 O at 1.22 Å and 2 C at 1.49 and 1.51 Å", "C4": "3 H (2 at 1.09 and 1 at 1.10 Å) and 1 C at 1.49 Å", "C5 and C6": "1 H at 1.08 Å, 1 N at 1.37 Å and 1 C at 1.37 Å (N–C–C 106 to 110°)", "H1, H2, H3, H4, H5, H6 and H7": "1 C at 1.08 to 1.10 Å", "O": "1 C at 1.22 Å", "N1": "3 C (2 at 1.37 and 1 at 1.44 Å)", "N2": "2 C at 1.33 and 1.37 Å (106° apart)"}, "lowest_mixture_of_other_formulas": [{"formula": "C", "share_of_atoms": 0.359}, {"formula": "NH3", "space_group": "P2_13", "share_of_atoms": 0.25, "formation_energy_eV_per_atom": -0.365, "structure_is_from": "the Materials Project"}, {"formula": "NH3·H2O", "space_group": "Pbca", "share_of_atoms": 0.219, "formation_energy_eV_per_atom": -0.675}, {"formula": "NH4CH2O2N", "space_group": "Ibam", "share_of_atoms": 0.172, "formation_energy_eV_per_atom": -0.731, "structure_is_from": "the Materials Project"}], "energy_above_that_mixture_meV_per_atom": 209}, "measured": ["Measured at 288 K: a = 8.165 Å, b = 8.700 Å, c = 9.769 Å and β = 120.67° (Secondo et al., Acta Crystallographica C, 1996; COD 2005499). The relaxed volume is 8.9% smaller. In the measured cell, the relaxed fractional coordinates put every atom but H within 0.16 Å of its measured place, and every H within 0.69 Å. A measured place of H is often rough, above all where it was found with X-rays, which hardly see H and put it too near the atom that it is bonded to.", "Measured: volume 9.33 Å³/atom (288 K, diffraction)."], "notes_on_the_results": {"notes": ["DFT reaches this structure both by itself and after a learned potential has taken the relaxation's first steps. No distortion of lower symmetry was looked for, except any that an order of spins or orbitals brings, so the crystal may be unstable against one.", "Its volume ends 9% smaller and its cell's b ends 6% shorter than in the measured structure from which it began. The calculation leaves out thermal and zero-point expansion.", "The strongest bonds, judged by their lengths, form separate C₁₂H₁₄O₂N₄ groups, and the shortest contact between those is H–H at 2.24 Å. Between atoms other than H it is C–O at 3.20 Å.", "No moments survive from a start with parallel spins.", "The band gap is indirect, from Γ to a point near k = (0.07, 0, 0.4). The least direct gap lies at a point near k = (0, 0, 0.2). Here k is in the reciprocal axes of the conventional cell."]}, "run_times": {"relaxation_and_ground_state": ["The learned potential PET-MAD, first guess at the structure, which DFT may not use (64 atoms): 34 s on 4 vCPUs (AMD EPYC).", "r²SCAN+rVV10 single point, 2 runs (64 atoms, 16 k-points, spin-polarised): 12 to 20 s each on 16 vCPUs.", "r²SCAN+rVV10 relaxation, 5 runs (64 atoms): from 12 s (3×3×3 k-mesh, 2 steps) to 31 s (16 k-points, 18 steps) on 16 vCPUs, summing to 1.8 min.", "r²SCAN+rVV10 single point with band energies, 3 runs (64 atoms, 3×3×3 k-mesh): from 10 s (bands at 14 k-points) to 26 s (bands at 96 k-points) on 16 vCPUs (AMD EPYC), summing to 52 s.", "Together these used 53 vCPU-minutes."]}}